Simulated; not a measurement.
{"compound": "Fe(C5H4tBu)(P5)", "formula": "C9H13FeP5", "g_per_mol": 331.9, "ligands_with_charges_guessed_from_their_bond_lengths": {"C5H4tBu": "CC(C)(C)c1cc[cH-]c1, bound by 5 C", "P5": "p1pp[p-]p1, bound by 5 P"}, "crystal": "The start is a measured structure (at 123 K, Fleischmann et al., 2015, doi:10.1039/C4SC02353F; COD 1517873). As it's used here, it's in Pnma and is made of molecules, with 12 C9H13FeP5 in a primitive cell.", "method": "Plane-wave PAW DFT in VASP 6.6.1, at 520 eV, without spin–orbit coupling. rev-vdW-DF2 relaxed the crystal, with its cell and in its starting symmetry unless a mode at Γ proved clearly unstable, and the free molecule. r²SCAN-D4, r²SCAN+rVV10 and, in all but the dearest crystals, PBE0-D4 are single points on those structures. The compound is taken to stay this crystal and to evaporate whole: melting, other crystal forms, the loss of a ligand and decomposition weren't calculated, so a value doesn't show that it can be sublimed. Each molecule is in a cube that keeps it over 9 Å from its images, with a dipole correction. The crystal's k-mesh is 2×1×1 for its energies, in a primitive cell of 11.3×15.1×23.4 Å, and repeats over at least 10.5 Å for its relaxation. PBE0's exact exchange is cut off at 7 Å in both phases. No larger or smaller molecule was tried in the vapour. Its vibrations weren't calculated, so it has no vapour pressure, and the crystal's stability is untested.", "known_errors": ["In a check against measurements, rev-vdW-DF2 met our marks for enthalpies and temperatures, but missed our mark for changes between like compounds. They're mostly halides, carbonyls, cyclopentadienyls and β-diketonates, with no amide or alkoxide. Some vibrations, single points and gases' shapes were redone after its first scores.", "On 69 measured crystals the enthalpy's mean error was 13% in rev-vdW-DF2, 13% in r²SCAN-D4, 19% in r²SCAN+rVV10 and 11% in PBE0-D4, with biases of +8%, +3%, +17% and +3%. Part of that is the measurements', as two of one compound differ by 13% on average, in the 39 that have several. In rev-vdW-DF2 the change between 92 like pairs was off by 14 kJ/mol (81% of its mean size), with the right sign in 40 of the 53 changes of 10 kJ/mol or more.", "On 29, the kelvins at which a measured pressure is reached were off by 8%, 12%, 8% and 12%, in that order of methods, and the pressures by a mean 1.0, 1.6, 1.0 and 1.7 powers of ten. For the 16 metal-organics, hypothetical packings included, log10 of the calculated pressure over the measured one averaged +1.2, +1.9, +0.1 and +2.4, and 9 M(acac)3's entropies of sublimation were 12 to 20% too high, which r²SCAN+rVV10's high enthalpies offset.", "Hypothetical packings were off by 24% in 25 enthalpies and 15% in 6 temperatures, in rev-vdW-DF2. The worst temperature, ZrBr4's, was off by -44%.", "A second DFT program, our DFT code, repeated 44 early crystals' static energies on the same structures. It differed by a mean 1.5% in r²SCAN+rVV10, but was always lower in rev-vdW-DF2: by 4 to 7% for compounds with carbon, and by up to 18% for halides.", "In small crystals, 680 eV (six tested) or finer grids (five) moved the static energies by 0.6% at most. Another 3 Å on the least vacuum and the mesh's least repeat (eleven) moved them by up to 0.3%, or 2% in SbI3. A larger cell for the vibrations moved six crystals' entropies by up to 1.6%, and their lowest optical modes by up to 7%, but in 39 whose first cell had forces of over 0.04 eV/Å it moved the entropy by up to 6%, and in 17 of those a low mode by 10 to 58%. ", "For a random 30 early molecules of over 35 atoms, a longer search of the gas's shapes, from another seed, gained at most 0.6 kJ/mol (0.3% of the static energy). "], "spin": {"net_unpaired_electrons": "0", "about": "No other spin of the crystal's own molecule was calculated."}, "sublimation": [{"change": "Fe(C5H4tBu)(P5), crystal → Fe(C5H4tBu)(P5), gas", "static_energy_kJ_per_mol": {"rev-vdW-DF2": 117.5, "r²SCAN-D4": 103.0, "r²SCAN+rVV10": 114.2, "PBE0-D4": 111.6, "range": "14.5 kJ/mol, 13% of their mean size"}, "enthalpy_at_298_K_kJ_per_mol_guessed_as_2RT_less": {"rev-vdW-DF2": 112.6, "r²SCAN-D4": 98.0, "r²SCAN+rVV10": 109.2, "PBE0-D4": 106.7, "range": "14.6 kJ/mol, 14% of their mean size"}}], "parts_of_the_first_static_energy_kJ_per_mol": {"parting_the_rigid_molecules_in_rev-vdW-DF2": 118.4, "their_relaxing_in_the_gas_in_rev-vdW-DF2": -0.8, "the_D4_term_of_r²SCAN-D4": 69.8, "the_D4_term_of_PBE0-D4": 120.4}, "in_rev-vdW-DF2": {"mean_bonds_Å": {"measured": {"Fe–P": 2.368, "Fe–C": 2.089}, "relaxed_crystal": {"Fe–P": 2.366, "Fe–C": 2.082}, "gas": {"Fe–P": 2.368, "Fe–C": 2.079}}, "crystal": {"density_g_per_cm3": 1.651, "short_contacts_between_molecules_Å": {"H···H": 2.16, "P···H": 2.88, "C···C": 3.32}, "space_group": "Pnma", "hall_symbol": "-P 2ac 2n", "cell_Å_and_degrees": [11.344, 23.425, 15.077, 90.0, 90.0, 90.0], "fractional_sites": "Fe 0.7988 0.5185 0.3604; Fe 0.1474 0.7500 0.6312; P 0.8400 0.4624 0.2336; P 0.9621 0.4565 0.3411; P 0.8009 0.5504 0.2121; P 0.9991 0.5413 0.3856; P 0.9011 0.5990 0.3052; P 0.1507 0.7044 0.7711; P 0.2769 0.6764 0.6755; P 0.3562 0.7500 0.6183; C 0.7556 0.6557 0.5051; C 0.6218 0.6599 0.3724; C 0.5430 0.6273 0.5183; C 0.6523 0.6268 0.4572; C 0.7302 0.4695 0.4621; C 0.6495 0.4713 0.3894; C 0.7479 0.5268 0.4922; C 0.6178 0.5295 0.3750; C 0.6771 0.5645 0.4392; C 0.2520 0.6963 0.3992; C 0.0820 0.7500 0.3332; C 0.1751 0.7500 0.4083; C 0.9797 0.7805 0.6068; C 0.0577 0.7992 0.5383; C 0.1056 0.7500 0.4941; H 0.7329 0.7004 0.5205; H 0.8356 0.6559 0.4636; H 0.7761 0.6343 0.5684; H 0.5958 0.7038 0.3902; H 0.5471 0.6406 0.3366; H 0.6975 0.6624 0.3268; H 0.5197 0.6717 0.5352; H 0.5605 0.6042 0.5806; H 0.4669 0.6073 0.4851; H 0.7728 0.4315 0.4888; H 0.6202 0.4350 0.3504; H 0.8061 0.5395 0.5461; H 0.5589 0.5446 0.3230; H 0.2998 0.6976 0.3354; H 0.1984 0.6570 0.3994; H 0.3176 0.6935 0.4529; H 0.1267 0.7500 0.2683; H 0.0253 0.7882 0.3369; H 0.9308 0.8078 0.6523; H 0.0769 0.8436 0.5228"}, "gas": {"Fe(C5H4tBu)(P5)": {"search": "The learned potential OrbMol-v2 relaxed 24 shaken starts, with any groups turned, and no other isomer tried. DFT relaxed the shape that it has in the crystal's start, and the potential's lowest. They ended within 0.3 kJ/mol. One ring was then turned halfway to its next atom and it was relaxed again, which gained under 0.3 kJ/mol, if anything.", "ligand_atoms_at_bonding_distance": "Fe has 5 C and 5 P", "dipole_D": 3.74, "structure_Å": "Fe -0.162 0.083 -0.469; P 0.327 2.245 0.350; P -0.527 0.876 1.740; P -0.813 2.142 -1.447; P -2.153 -0.116 0.787; P -2.342 0.686 -1.177; C 2.794 -0.738 1.945; C 0.989 -2.456 2.263; C 2.965 -2.966 0.807; C 1.989 -1.855 1.265; C 1.008 -0.403 -2.098; C -0.018 -1.380 -1.917; C 1.810 -0.388 -0.915; C 0.156 -1.962 -0.624; C 1.303 -1.368 0.003; H 3.307 -1.141 2.832; H 2.141 0.084 2.272; H 3.565 -0.326 1.276; H 1.530 -2.833 3.145; H 0.437 -3.304 1.827; H 0.261 -1.705 2.603; H 3.707 -2.572 0.094; H 2.425 -3.792 0.320; H 3.505 -3.371 1.678; H 1.136 0.239 -2.966; H -0.811 -1.615 -2.623; H 2.657 0.270 -0.740; H -0.486 -2.722 -0.186"}}}, "run_times": ["r²SCAN single point on a molecule, to choose its spin, in VASP (28 atoms): 65 s on 16 vCPUs (Intel Xeon).", "rev-vdW-DF2 relaxation of a crystal and its cell in VASP (336 atoms): 10,054 s on 32 vCPUs (Intel Xeon).", "single points on a crystal, up to r²SCAN+rVV10, in VASP (336 atoms): 4,533 s on 32 vCPUs (Intel Xeon).", "single points on a crystal, up to PBE0, in VASP (336 atoms): 22,596 s on 32 vCPUs (Intel Xeon).", "rev-vdW-DF2 single point on a molecule in its crystal's shape, in VASP, 2 runs (28 atoms): 136 to 166 s each on 16 vCPUs (Intel Xeon).", "a search of a molecule's shapes, with the learned potential OrbMol-v2 (28 atoms): 78 s on 8 vCPUs (AMD EPYC).", "rev-vdW-DF2 relaxation of a molecule in VASP, 3 runs (28 atoms): 646 to 1,183 s each on 16 vCPUs (AMD EPYC, Intel Xeon).", "single points on a molecule, up to r²SCAN+rVV10, in VASP (28 atoms): 273 s on 16 vCPUs (AMD EPYC).", "single points on a molecule, up to PBE0, in VASP (28 atoms): 245 s on 16 vCPUs (AMD EPYC)."]}